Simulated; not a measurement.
{"formula": "CaMn2O(PO4)2", "space_group": "Pnma", "property": "relaxed structure and formation energy", "method": {"name": "r²SCAN+U (U = 1.7 eV on Mn)", "program": "dft", "known_error": "On oxides and halides with a U in our tests, it missed measured formation enthalpies by 0.03 eV per atom and volumes by 1% on average. Its competing phases and elements may have used any of our builds. Put on one zero, their energies agreed within 0.13 meV per atom in nine of ten, but about one magnetic run in fifty ended in another state."}, "notes": ["The hull is built from a list of measured and predicted phases of these elements, in the same method. Most of those were relaxed by a learned potential and then loosely by DFT, which in a few left the potential's cell as it was.", "The energies of the metals with a U, and of O₂, F₂ and Cl₂, each have a shift that is fitted to measured formation enthalpies.", "A label such as Mn1 counts that element's sites, in the structure's order.", "The formation energy is relative to fcc Ca, Mn's fitted energy, black P (measured enthalpies usually start from red P or else from white P, which lies higher) and O₂'s fitted energy.", "Our list of phases has no other structure of this formula, so none was compared.", "The relaxed crystal is itself among the listed phases, one from the Materials Project.", "In our tests on oxides, the gap in r²SCAN with a U missed measured ones by 0.5 eV on average, and was about as often too wide as too narrow.", "r²SCAN+U can choose the wrong magnetic order, or give one to a crystal that really has none."], "caution": "Some of these results are doubtful; see the notes after them.", "values": {"formation_energy_eV_per_atom": -2.58, "energy_above_hull_meV_per_atom": 4, "band_gap_eV": 0.5, "gap_is_direct": false, "least_direct_gap_eV": 1.0, "density_g_per_cm3": 3.55, "volume_Å3_per_atom": 11.9, "magnetic_order": "ferromagnetic", "kind_of_order_is_decided_in_this_method": false, "net_moment_μB_per_formula_unit": 8.0, "dimensions_of_bonding": 3, "is_polar": false, "nearest_neighbours_Å": {"P–O": 1.53, "Mn–O": 1.84, "Ca–O": 2.31}, "neighbours": {"Ca": "7 O at 2.31 to 2.74 Å [1 more O at 3.15 Å]", "Mn1": "6 O (2 at 1.95, 2 at 1.99 and 2 at 2.24 Å) [MnO₆ octahedron, uneven bonds, angles 71 to 109°]", "Mn2": "6 O at 1.84 to 2.27 Å [MnO₆ octahedron, uneven bonds, angles 70 to 112°]", "P1 and P2": "4 O at 1.53 to 1.57 Å", "O1": "1 P at 1.53 Å and 1 Mn at 1.84 Å (P–O–Mn 147°)", "O2": "3 Mn (2 at 1.95 and 1 at 1.98 Å) and 1 Ca at 2.74 Å", "O3 and O6": "1 P at 1.53 to 1.54 Å, 1 Mn at 2.07 to 2.27 Å and 1 Ca at 2.40 to 2.42 Å", "O4 and O7": "1 P at 1.53 to 1.57 Å, 1 Mn at 1.94 to 1.99 Å (P–O–Mn 99 to 134°) and 1 Ca at 2.31 to 2.56 Å", "O5": "1 P at 1.53 Å and 2 Mn at 2.24 Å"}, "shortest_distances_of_other_pairs_Å": {"Ca–P": 3.04, "Mn–Mn": 3.25, "Ca–Mn": 3.5}, "lowest_mixture_of_other_formulas": [{"formula": "MnPO4", "space_group": "P2_1/c", "share_of_atoms": 0.488, "formation_energy_eV_per_atom": -2.34, "structure_is_by_analogy": true}, {"formula": "Ca9Mn(PO4)7", "space_group": "Cc", "share_of_atoms": 0.357, "formation_energy_eV_per_atom": -3.129, "structure_is_from": "the Materials Project"}, {"formula": "Mn7O8(PO4)", "space_group": "I4_1/acd", "share_of_atoms": 0.119, "formation_energy_eV_per_atom": -2.173, "structure_is_by_analogy": true}, {"formula": "MnO2", "space_group": "P4_2/mnm", "share_of_atoms": 0.036, "formation_energy_eV_per_atom": -1.836, "structure_is_from": "the Materials Project"}], "energy_above_that_mixture_meV_per_atom": 4}, "structure": {"cell": {"a": 13.962, "b": 6.502, "c": 7.339}, "sites": [["Ca", "4c", 0.2151, 0.25, 0.1072], ["Mn", "4a", 0, 0, 0], ["Mn", "4c", 0.1157, 0.25, 0.6501], ["P", "4c", 0.3045, 0.25, 0.5865], ["P", "4c", 0.433, 0.25, 0.1201], ["O", "4c", -0.0061, 0.25, 0.5527], ["O", "4c", 0.054, 0.25, 0.8936], ["O", "4c", 0.2308, 0.25, 0.4325], ["O", "4c", 0.2412, 0.25, 0.7625], ["O", "4c", 0.4958, 0.25, 0.291], ["O", "8d", 0.1349, 0.5632, 0.62], ["O", "8d", 0.1324, 0.5574, 0.0861]], "relaxed_in": "r²SCAN+U (U = 1.7 eV on Mn)", "before_relaxation": {"source": "a calculated one from the Materials Project", "space_group": "Pnma", "cell": {"a": 14.36, "b": 6.581, "c": 7.412}, "sites": [["Ca", "4c", 0.2199, 0.25, 0.1152], ["Mn", "4a", 0, 0, 0], ["Mn", "4c", 0.12, 0.25, 0.6489], ["P", "4c", 0.3055, 0.25, 0.61], ["P", "4c", 0.4344, 0.25, 0.1354], ["O", "4c", 0.0068, 0.25, 0.5133], ["O", "4c", 0.0541, 0.25, 0.8762], ["O", "4c", 0.2307, 0.25, 0.4569], ["O", "4c", 0.241, 0.25, 0.7826], ["O", "4c", 0.4847, 0.25, 0.321], ["O", "8d", 0.1332, 0.5668, 0.6264], ["O", "8d", 0.1352, 0.5554, 0.1072]]}}, "notes_on_the_results": {"notes": ["DFT reaches this structure both by itself and after a learned potential has taken the relaxation's first steps. No distortion of lower symmetry was looked for, except any that an order of spins or orbitals brings, so the crystal may be unstable against one.", "Through its 7 O, Ca shares edges with 3 Mn and 1 P, and corners with 3 Mn and 4 P. Through its 6 O, Mn1 shares edges with 2 Ca and 2 Mn, and corners with 2 Mn (Mn–O–Mn 122°) and 4 P. Through its 6 O, Mn2 shares edges with 1 Ca and 1 P, and corners with 3 Ca, 2 Mn (Mn–O–Mn 122°) and 3 P. Through its 4 O, P1 shares an edge with 1 Mn, and corners with 4 Ca and 2 Mn. Through its 4 O, P2 shares an edge with 1 Ca, and corners with 5 Mn.", "The magnetic order is undecided, since the lowest states are too close to rank with confidence.", "The gap depends on the order: in r²SCAN+U and on the same k-points, another state, with opposed spins and no net moment, has a gap that is 0.08 eV wider.", "Occupations of the d shells' natural orbitals, out of 1 for each spin, with U = 1.7 eV on Mn: Mn1, majority 1.00, 0.99 × 3, 0.52 and minority 0.21, 0.12, 0.08, 0.04 × 2; Mn2, majority 0.99 × 3, 0.97, 0.44 and minority 0.23, 0.15, 0.08, 0.07, 0.05.", "The electrons with a U may settle in several states, and this is the lowest that a search found in this cell.", "The band gap is indirect, from a point near k = (0.1, 0.44, 0.02) to the zone-boundary point k = (0, 0, 0.5). Both edges of the gap belong to the majority spin. The least direct gap within one spin lies at a point near k = (0.03, 0.27, 0.45). Here k is in the reciprocal axes of the conventional cell."]}, "run_times": {"relaxation_and_ground_state": ["The learned potential PET-OMat, first guess at the structure, which DFT may not use (56 atoms): 18 s on 4 vCPUs (AMD EPYC).", "r²SCAN+U single point, 42 runs (spin-polarised): from 19 s (56 atoms, 18 k-points) to 3.3 min (112 atoms, 32 k-points) on 16 vCPUs, summing to 34 min.", "r²SCAN+U single point, 2 runs (56 atoms, 8 k-points, spin-polarised, light settings): 37 to 40 s each on 4 vCPUs (AMD EPYC).", "r²SCAN+U search for the lowest filling of the orbitals, 3 runs (56 atoms, 4 k-points, spin-polarised, light settings): 61 s to 3.4 min each on 4 vCPUs (AMD EPYC), summing to 6.1 min.", "r²SCAN+U relaxation, 5 runs (56 atoms, spin-polarised): from 75 s (24 k-points, 9 steps) to 2.5 min (36 k-points, 8 steps) on 16 vCPUs (AMD EPYC), summing to 8.4 min.", "r²SCAN+U single point with band energies, 3 runs (56 atoms, 64 k-points, spin-polarised): from 83 s (bands at 37 k-points) to 2.1 min (bands at 73 k-points) on 16 vCPUs (AMD EPYC), summing to 5.3 min.", "Together these used 13 vCPU-hours."]}}